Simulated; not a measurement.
{"formula": "VO", "space_group": "Pmmn", "property": "each d shell's own U and V, and the gap and moments with them", "method": {"name": "linear response for U and V in r²SCAN, starting from the crystal as relaxed in r²SCAN+U (U = 1 eV on V)", "program": "dft", "settings": {"element": "V"}, "run_in": "r²SCAN+U+V", "as_run": ["The DFT code calculated U and V by linear response in r²SCAN, from small finite shifts of the levels, in the ground state's magnetic order and with no atom moved, and repeated that until they were self-consistent."], "by_quantity": ["band gap, spin moment of V: r²SCAN with its own U and V"], "in_general": "U, the repulsion within a d shell, and V, that with the ligands' p shells, come from their occupations' response to shifted levels, self-consistently in r²SCAN, on the ground state's structure and magnetic order. A U belongs to its functional and orbitals, here the 2+ ions'. Gaps missed measured ones by 0.4 eV on average in chlorides, bromides and chalcogenides, and 1 in oxides. MnF₂'s is over 3 eV too narrow. The DFT code calculates the states, their responses and each U and V. Our own scripts take means, gaps and orbitals' shares from its outputs, and the middle of any V that it gives only as a range.", "caveats": ["U and V are calculated, but the orbitals on which they act were chosen here partly for giving gaps nearer to some measured ones, perhaps including this crystal's.", "Real VO has many of both its V and its O sites empty. This is the ideal structure, with none empty."]}, "notes": ["The DFT code calculated U and V by linear response in r²SCAN, from small finite shifts of the levels, in the ground state's magnetic order and with no atom moved, and repeated that until they were self-consistent."], "values": {"mean_U_by_linear_response_in_r²SCAN_in_eV": 5.59, "mean_V_to_the_ligands_by_linear_response_in_r²SCAN_in_eV": 0.72, "band_gap_by_r²SCAN+U+V_in_eV": 4.3, "band_gap_by_r²SCAN+U_with_its_own_U_and_no_V_in_eV": 4.32, "largest_moment_of_an_atom_by_r²SCAN+U+V_in_μB": 2.3}, "structure": {"origin_choice": 2, "cell": {"a": 3.149, "b": 4.299, "c": 2.958}, "sites": [["V", "2a", 0.25, 0.25, 0.2146], ["O", "2b", 0.25, 0.75, 0.2819]], "relaxed_in": "r²SCAN+U (U = 1 eV on V)", "starting_structure": "a calculated one from the Materials Project"}, "notes_on_the_results": {"notes": ["U: V 5.59 eV. V: V–O 0.68 to 0.75 eV at 2.16 Å.", "Raising the d levels of one V atom drives electrons out of its shell at 0.0884 per eV with the potential held, and at 0.0599 once the other electrons have responded. U is roughly the difference of those two rates' reciprocals.", "Occupations of the natural d orbitals, out of 1: V, 3.46 electrons, majority 0.98 × 3, 0.11 × 2 and minority 0.09 × 2, 0.03 × 3.", "Band gap: U and V give 4.30 eV, the same U alone gives 4.32 eV, and plain r²SCAN gives 1.53 eV.", "Moments within atomic spheres, with U and V, with the same U alone and with neither, in turn: V 2.30, 2.31 and 2.10 μB.", "Within 0.3 eV of the k-mesh's band edges, the valence band is 72% V d and 27% O p, and the conduction band almost wholly of other orbitals than V d and O p. Here d is counted on the 2+ ions' orbitals, and the other orbitals are all the rest, such as s bands and the other cations' empty shells."]}, "run_times": {"this_calculation": ["r²SCAN+U+V self-consistent Hubbard parameters by finite-difference linear response in the cell and a supercell, with ground states and bands (64 atoms, 4 k-points, spin-polarised): 15 min on 32 vCPUs (Intel Xeon)."]}}